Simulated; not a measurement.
{"step": "Co(Cp)* + H* → Co* + CpH*", "abbreviations": {"CpH": "cyclopentadiene, C5H6", "Cp": "cyclopentadienyl, C5H5"}, "face": "Co(0001)", "about": "Part of a network of reactions for the thermal atomic layer deposition of Co on itself. The slab was cut from the crystal at rev-vdW-DF2's lattice (a = 2.478, c = 4.003 Å), and is 6.0 Å thick, with its lowest 50% of atoms held. It's a magnet in rev-vdW-DF2, with up to 1.7 μB on an atom, and the learned potentials that proposed its structures take no spin. In rev-vdW-DF2's tests of this slab with Cl, CO and an adatom, a finer k-mesh than the energies' moved an energy of adsorption by up to 0.02 eV (1.2%), a wider cell (where the site was the same) by 0.01 eV (0.7%), and more held layers by 0.02 eV (0.9%), where the percentages are of those energies' mean size. r²SCAN+rVV10 makes the clean slab a stronger magnet than rev-vdW-DF2 does (1.80 μB an atom against 1.67), and can stand apart on it: counted from CH₄ and H₂, it puts a C atom 0.67 eV higher, against at most 0.13 on the pure metals without spin.", "method": "Plane-wave PAW DFT in our DFT code. rev-vdW-DF2 made the structures and vibrations, from starts that learned potentials proposed, and r²SCAN+rVV10, optB88-vdW and RPBE are single points on those structures. optB88-vdW is close kin to rev-vdW-DF2, so their agreement shows little, and RPBE has no dispersion, so it binds large fragments too weakly. A star marks what is adsorbed. Each fragment is alone in its cell on a clean face, where a film that grows is crowded and rough. Energies are electronic, with no zero-point energy unless they say so. The slab is Co64, with its lowest 32 atoms held, in a cell of 0.85 nm² by 22.5 Å, with a dipole correction. Its k-mesh is 2×2 shifted for structures and 3×3 shifted for energies, which are extrapolated from a Gaussian smearing of 0.2 eV. Each energy had a search for lower electronic states. rev-vdW-DF2's also tested for a magnet, and the other methods have spin only where it found one. Wavenumbers are with the slab held still, so by the reduced mass the stretch of a bond to one of its atoms is too low, by up to about half where that atom is much the lighter. Reactants and products are each at their lowest found, and apart, from runs that aren't among those timed here. Atoms count as bonded within 1.22 times the sum of their covalent radii plus 0.1 Å, and hollows of different stacking aren't told apart.", "search": "The learned potential PET-MAD began 64 scans, and refined the lowest. Another learned potential climbed from 32 copies of the lowest tops. DFT tried 3 of the lowest paths, and a lower one may exist. Moves between sites and conformers are taken to be faster than the step. One calculator jumped between all these structures, which is the likely cause of any warning on its trajectory's energy.", "known_errors": ["Against 15 barriers of small molecules on Ru, Rh, Ir and NiAl, derived from measurements (three are those of functionals that match molecular beams, one of them RPBE), the mean absolute error was 0.41 eV (46% of the mean size) in rev-vdW-DF2, 0.50 (55%) in r²SCAN+rVV10, 0.35 (39%) in optB88-vdW and 0.16 (18%) in RPBE. On average rev-vdW-DF2 put the 7 from the gas 0.56 eV (77%) too low, the 5 splittings on the surface 0.29 eV (31%) too low and the 3 recombinations 0.28 eV (22%) too high. In rev-vdW-DF2, 29 differences between them of over 0.2 eV (0.87 on average) were 58% off, and 86% had the right sign. So rev-vdW-DF2 missed our pass mark (0.2 eV and 25%, with differences under 50% off and 85% right in sign). RPBE met it. Trends between faces are barely tested. No measured case had a halogen, a precursor or a large ligand, or was on Mo or a silicide.", "In all 26 whole reactions that were checked against tabulated enthalpies (of metal halides, carbonyls and RuO₄), all four methods put the way from the gaseous precursor to the film too far uphill, by a mean 1.6 to 1.9 eV a molecule (47% to 57% of the mean size). Their spread doesn't show this error, and how it's shared among the steps is unknown.", "A random 162 steps were searched again on PET-MAD alone, about three times as hard and from another seed. In rev-vdW-DF2 its top was over 0.1 eV lower (about 14% of a typical barrier) in 24, and that much higher in 11. Only 10 of the lower ones were converged saddles that lead to the products, and those were at most 0.5 eV lower.", "As a test of the program alone, VASP made r²SCAN+rVV10 single points on the same structures for 1099 steps of smaller fragments without spin. Its barriers differed from our DFT code's by a mean 0.004 eV (0.6% of their mean size), and by at most 0.03."], "outcome": "On the lowest proposed path DFT couldn't converge this step's saddle, so the barrier is only an estimate, which may be too high or too low. The top is no stationary point: DFT relaxed it with its reacting coordinates held where PET-MAD's path was highest, and with springs on any other bond within the adsorbate that was about to part. ", "reaction_energy_eV": {"rev-vdW-DF2": 0.7, "r²SCAN+rVV10": 0.71, "optB88-vdW": 0.79, "RPBE": 1.2, "range": "0.50 eV, 59% of their mean size (0.09 eV without RPBE)", "signs": "agree"}, "in_rev-vdW-DF2": {"apart": {"Co(Cp)*": "Co to 3 Co", "H*": "H to 3 Co", "Co*": "Co to 3 Co", "CpH*": "C to 1 Co (×4)"}, "at_the_top": {"bonds_to_the_slab_Å": {"Co1–Co(s)": [2.23, 2.24, 2.24], "C2–Co(s)": [2.08], "C4–Co(s)": [2.1], "C6–Co(s)": [2.03], "C8–Co(s)": [2.19, 2.24], "C10–Co(s)": [2.02], "H12–Co(s)": [1.6]}, "own_bonds_Å": {"C2–C4": 1.43, "C4–C6": 1.47, "C6–C8": 1.47, "C2–C10": 1.5, "C8–C10": 1.49}, "bader_charge_e": -0.62, "bader_charges_e": {"Co1": -0.01, "C2": -0.14, "C4": -0.14, "C6": -0.14, "C8": -0.18, "C10": -0.12}, "work_function_eV": {"clean": 5.21, "with_it": 3.93}, "d_band_centre_of_the_bonded_atoms_when_clean_eV": -1.39, "moment_of_the_cell_μB": {"clean": 106.89, "with_it": 106.51}, "largest_move_of_a_slab_atom_Å": 0.15, "wavenumbers_cm-1": "576i 103 113 115 120 165 236 275 308 384 555 638 704 716 746 761 766 855 876 905 914 960 1005 1028 1083 1192 1207 1247 1302 1331 1468 3009 3030 3051 3061 3073", "structure_Å": "Co1 0.00 0.00 1.68; C2 0.54 3.74 2.01; H3 -0.08 2.95 2.43; C4 1.97 3.72 2.03; H5 2.55 2.90 2.45; C6 2.47 5.10 1.97; H7 3.37 5.39 2.52; C8 1.30 5.99 1.85; H9 1.33 6.99 2.28; C10 0.07 5.16 1.95; H11 -0.71 5.53 2.63; H12 -1.06 5.07 0.98; Co(s) -1.27 -0.74 0.00; Co(s) -0.01 1.44 -0.02; Co(s) 1.30 -0.76 0.02; Co(s) 1.25 3.47 0.08; Co(s) 2.51 5.73 0.04; Co(s) 0.03 5.75 0.02"}}, "run_times": ["a search for a fragment's poses with the learned potential PET-MAD (75 atoms): 408 s on 16 vCPUs (AMD EPYC).", "a search for a step's saddles with the learned potential PET-MAD (76 atoms): 7,237 s on 16 vCPUs (Intel Xeon).", "rev-vdW-DF2 search for a saddle and its ends in our DFT code, with the learned potential PET-MAD choosing the steps (76 atoms): 8,844 s on 16 vCPUs (AMD EPYC).", "rev-vdW-DF2 relaxation of a slab in our DFT code (64 atoms): 82 s on 16 vCPUs (Intel Xeon).", "rev-vdW-DF2 single point on a slab in our DFT code, with a search for lower electronic states, 3 runs (64 to 76 atoms): 138 to 329 s each on 16 vCPUs (Intel Xeon).", "r²SCAN+rVV10 single point on a slab in our DFT code, with a search for lower electronic states, 2 runs (64 to 76 atoms): 222 to 241 s each on 16 vCPUs (AMD EPYC).", "optB88-vdW single point on a slab in our DFT code, with a search for lower electronic states, 2 runs (64 to 76 atoms): 277 to 477 s each on 16 vCPUs (Intel Xeon).", "RPBE single point on a slab in our DFT code, with a search for lower electronic states, 2 runs (64 to 76 atoms): 124 to 277 s each on 16 vCPUs (AMD EPYC, Intel Xeon).", "searches for saddles and their ends with a learned potential, and not DFT (76 atoms): 19 s on one shared H100.", "rev-vdW-DF2 force constants of an adsorbate by finite differences in our DFT code, 2 runs (76 atoms): 651 to 1,302 s each on 16 vCPUs (AMD EPYC, Intel Xeon)."]}